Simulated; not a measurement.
{"material": "amorphous Mg₀.₇In₀.₃O₁.₁₅ on Ge", "family": "amorphous insulators on silicon, germanium and other cubic channels", "design": {"channel": "Ge", "host": "Mg", "guest": "In", "share": 0.3, "nitrogen": 0}, "what": "one cell of amorphous Mg₀.₇In₀.₃O₁.₁₅", "formula": "In18Mg42O69", "method": "Quenched from the melt with the learned potential PET-MAD, which also gave the vibrations, and relaxed with its cell in r²SCAN (our DFT code). The gap with vibrations is from one snapshot, so its difference from the gap at rest is noisy. A gap is at Γ. It passes over one filled level for every 20 anions, and up to as many empty ones that are spread over fewer than ten atoms. The optical permittivity is from r²SCAN in VASP.", "check_against_measurements": {"summary": "This method failed its check, against internal photoemission from one group on 12 channels and photoemission from seven groups on silicon. Between channels, a change in the insulator's conduction edge over the channel's valence edge was 0.68 eV off (root mean square), where 0.5 was allowed and predicting no change gives 0.70. A change of insulator was 0.69 eV off for electrons, against 0.64, and 0.87 for holes, against 0.92. Without silica, both were about twice as far off as predicting no change. Against internal photoemission, the conduction edges of insulators other than silica lay 0.5 eV too low on silicon, on average, and 0.5 eV too high on germanium. Barriers for holes were 0.7 eV too high on average, and Al₂O₃'s and HfO₂'s on silicon 0.9 to 2.3 eV too high. Nine of the alloy channels weren't compared, SiGe among them. The channel's gap, which the barrier for electrons subtracts, is unchecked, as are the density, the permittivity and the bonds.", "properties": {}}, "caveats": ["By our own rule, a cell is partly crystallised if its cations' strongest Bragg peak is over half a perfect crystal's. Glassy ones have 0.15 to 0.4 of it, and some lie between.", "The hybrid's gaps of these glasses can miss those of real films by about 2 eV either way. Silica's is 9.9 eV against a measured 8.9 (Afanas'ev and Stesmans, 2000)."], "quench_ps": 13.8, "partly_crystallised": false, "density_g_cm3": 4.267, "optical_permittivity_zz": 3.446, "gap_ev": {"r2scan": 2.088, "hse06": 3.066, "dielectric_dependent_pbe0": 4.159, "dielectric_dependent_pbe0_with_vibrations": 4.031}, "cations": {"In": {"anions_around": 5.167, "median_bond_angstrom": 2.139}, "Mg": {"anions_around": 4.667, "median_bond_angstrom": 2.028}}, "largest_force_left_ev_angstrom": 0.016, "structure_from_learned_potential": {"lattice_angstrom": [[11.791, 0.0, 0.0], [0.0, 11.791, 0.0], [0.0, 0.0, 11.791]], "sites_fractional": [["Mg", 0.8695, 0.2267, 0.6984], ["O", 0.2648, 0.1508, 0.6466], ["O", 0.6997, 0.0158, 0.8815], ["O", 0.5492, 0.7378, 0.9076], ["In", 0.3795, 0.7826, 0.8931], ["O", 0.8658, 0.0513, 0.1115], ["O", 0.9447, 0.23, 0.546], ["Mg", 0.7722, 0.176, 0.2817], ["O", 0.4709, 0.3201, 0.2679], ["In", 0.5953, 0.6835, 0.7403], ["Mg", 0.9668, 0.5408, 0.5098], ["Mg", 0.1057, 0.2875, 0.3612], ["Mg", 0.7406, 0.4078, 0.9385], ["Mg", 0.223, 0.4461, 0.587], ["In", 0.8234, 0.6666, 0.8907], ["In", 0.5252, 0.073, 0.839], ["O", 0.1616, 0.1324, 0.4252], ["O", 0.5523, 0.1543, 0.0026], ["In", 0.1655, 0.3467, 0.0532], ["Mg", 0.9596, 0.2958, 0.8941], ["O", 0.1892, 0.2707, 0.2156], ["O", 0.026, 0.4371, 0.3871], ["O", 0.7283, 0.2482, 0.4363], ["O", 0.9801, 0.8376, 0.1552], ["In", 0.1583, 0.8346, 0.162], ["Mg", 0.5398, 0.7898, 0.5163], ["O", 0.7307, 0.7991, 0.7721], ["Mg", 0.4645, 0.3446, 0.6724], ["O", 0.6722, 0.5537, 0.8361], ["O", 0.4195, 0.0713, 0.3935], ["O", 0.6711, 0.6906, 0.5674], ["In", 0.2083, 0.0992, 0.2233], ["O", 0.9976, 0.4091, 0.1314], ["O", 0.8644, 0.909, 0.6197], ["Mg", 0.6698, 0.948, 0.2926], ["Mg", 0.4711, 0.2946, 0.9569], ["O", 0.5783, 0.4131, 0.001], ["O", 0.7909, 0.7987, 0.0097], ["O", 0.6151, 0.4196, 0.6362], ["O", 0.195, 0.8012, 0.5129], ["In", 0.0814, 0.5299, 0.2469], ["Mg", 0.4723, 0.1571, 0.2526], ["O", 0.2843, 0.5372, 0.2701], ["O", 0.9956, 0.1505, 0.772], ["O", 0.5016, 0.2346, 0.5393], ["O", 0.0704, 0.4256, 0.8897], ["Mg", 0.9596, 0.7432, 0.3358], ["O", 0.9289, 0.2355, 0.294], ["Mg", 0.5437, 0.5773, 0.963], ["O", 0.4688, 0.2346, 0.7983], ["O", 0.3023, 0.5755, 0.5095], ["O", 0.8276, 0.3499, 0.7964], ["Mg", 0.0917, 0.0764, 0.9322], ["O", 0.4384, 0.7781, 0.3887], ["Mg", 0.7681, 0.4723, 0.7061], ["O", 0.7434, 0.1313, 0.6419], ["Mg", 0.8367, 0.736, 0.1566], ["Mg", 0.6643, 0.8564, 0.9211], ["O", 0.0047, 0.6693, 0.9075], ["O", 0.2362, 0.817, 0.9966], ["Mg", 0.8454, 0.4676, 0.1719], ["Mg", 0.9204, 0.9135, 0.0182], ["Mg", 0.0274, 0.8345, 0.5477], ["O", 0.2602, 0.3365, 0.4624], ["O", 0.314, 0.3943, 0.7165], ["O", 0.5466, 0.9859, 0.6865], ["Mg", 0.9504, 0.2389, 0.1299], ["Mg", 0.2956, 0.9937, 0.0045], ["O", 0.453, 0.9463, 0.9481], ["O", 0.2642, 0.8418, 0.7692], ["Mg", 0.8159, 0.8892, 0.4497], ["Mg", 0.1491, 0.9627, 0.4388], ["O", 0.1999, 0.6234, 0.7711], ["Mg", 0.9707, 0.9836, 0.7352], ["O", 0.3086, 0.3405, 0.9491], ["Mg", 0.0075, 0.5327, 0.0087], ["Mg", 0.8287, 0.1224, 0.4956], ["O", 0.1175, 0.7004, 0.2924], ["In", 0.2739, 0.7007, 0.377], ["Mg", 0.4961, 0.738, 0.2324], ["In", 0.3209, 0.6088, 0.1056], ["O", 0.1453, 0.0092, 0.0853], ["O", 0.7185, 0.3877, 0.248], ["O", 0.0974, 0.9782, 0.6233], ["O", 0.3736, 0.0626, 0.1561], ["Mg", 0.3943, 0.9253, 0.2942], ["O", 0.6321, 0.1085, 0.2124], ["O", 0.0173, 0.9271, 0.8817], ["In", 0.7283, 0.1292, 0.0276], ["Mg", 0.6065, 0.329, 0.3681], ["O", 0.3299, 0.7587, 0.1978], ["In", 0.0942, 0.1603, 0.6005], ["Mg", 0.295, 0.2365, 0.8], ["O", 0.4564, 0.7346, 0.6534], ["O", 0.5128, 0.6028, 0.1363], ["Mg", 0.7195, 0.969, 0.7055], ["Mg", 0.8828, 0.3405, 0.4208], ["O", 0.8194, 0.2785, 0.02], ["Mg", 0.3229, 0.1849, 0.489], ["O", 0.8296, 0.5329, 0.0144], ["O", 0.0659, 0.4699, 0.6174], ["O", 0.1646, 0.5359, 0.0771], ["O", 0.3755, 0.5957, 0.9351], ["O", 0.5455, 0.4887, 0.384], ["O", 0.5422, 0.8909, 0.2036], ["O", 0.2483, 0.084, 0.8699], ["O", 0.6349, 0.9214, 0.4672], ["In", 0.0376, 0.5492, 0.7658], ["In", 0.2823, 0.71, 0.64], ["In", 0.3711, 0.442, 0.3825], ["O", 0.7943, 0.8251, 0.2922], ["Mg", 0.5175, 0.0106, 0.0928], ["O", 0.2265, 0.9377, 0.2979], ["O", 0.9308, 0.7057, 0.5045], ["Mg", 0.8231, 0.7373, 0.635], ["O", 0.8189, 0.4607, 0.5278], ["O", 0.9066, 0.6084, 0.2385], ["O", 0.8708, 0.6051, 0.7247], ["O", 0.0545, 0.2172, 0.0038], ["O", 0.9938, 0.905, 0.3997], ["In", 0.5695, 0.4423, 0.1753], ["In", 0.6641, 0.5324, 0.4986], ["O", 0.8037, 0.0348, 0.3639], ["Mg", 0.6603, 0.2656, 0.588], ["In", 0.5385, 0.0571, 0.5264], ["Mg", 0.9131, 0.9618, 0.2569], ["Mg", 0.239, 0.9987, 0.7254], ["Mg", 0.1241, 0.7863, 0.8754], ["Mg", 0.2731, 0.4863, 0.8528]]}, "structure_after_r2scan": {"lattice_angstrom": [[11.75, 0.052, 0.153], [0.052, 11.758, -0.001], [0.153, -0.001, 11.809]], "sites_fractional": [["Mg", 0.8769, 0.2325, 0.6935], ["O", 0.2702, 0.1507, 0.6447], ["O", 0.6996, 0.0162, 0.8831], ["O", 0.5472, 0.7352, 0.9098], ["In", 0.3781, 0.7804, 0.8896], ["O", 0.8655, 0.0524, 0.1093], ["O", 0.9532, 0.2342, 0.5402], ["Mg", 0.7678, 0.1819, 0.2829], ["O", 0.4694, 0.3183, 0.2727], ["In", 0.5943, 0.6822, 0.7415], ["Mg", 0.9677, 0.5406, 0.5111], ["Mg", 0.1027, 0.2864, 0.3623], ["Mg", 0.7417, 0.4067, 0.9386], ["Mg", 0.2239, 0.4465, 0.5884], ["In", 0.8197, 0.6668, 0.892], ["In", 0.5247, 0.0748, 0.8402], ["O", 0.1658, 0.1318, 0.4221], ["O", 0.5486, 0.1546, 0.0037], ["In", 0.1641, 0.3457, 0.0546], ["Mg", 0.962, 0.2949, 0.8922], ["O", 0.1894, 0.2711, 0.216], ["O", 0.0239, 0.4374, 0.3855], ["O", 0.7304, 0.251, 0.4408], ["O", 0.979, 0.8388, 0.1526], ["In", 0.158, 0.835, 0.1622], ["Mg", 0.5379, 0.7852, 0.5145], ["O", 0.7272, 0.7994, 0.7724], ["Mg", 0.4636, 0.3464, 0.6699], ["O", 0.6717, 0.5525, 0.8371], ["O", 0.4237, 0.0707, 0.3928], ["O", 0.6705, 0.6881, 0.5683], ["In", 0.2081, 0.0989, 0.2266], ["O", 0.9959, 0.4074, 0.1311], ["O", 0.8669, 0.9072, 0.6218], ["Mg", 0.6694, 0.9475, 0.2912], ["Mg", 0.4713, 0.2967, 0.956], ["O", 0.5798, 0.4099, 0.0048], ["O", 0.7865, 0.8, 0.0109], ["O", 0.6154, 0.4194, 0.6389], ["O", 0.191, 0.7996, 0.513], ["In", 0.0798, 0.53, 0.2454], ["Mg", 0.473, 0.1569, 0.2482], ["O", 0.2806, 0.5357, 0.2696], ["O", 0.0007, 0.156, 0.7687], ["O", 0.5076, 0.2384, 0.5328], ["O", 0.0711, 0.427, 0.8889], ["Mg", 0.9563, 0.7442, 0.3355], ["O", 0.9298, 0.2306, 0.2945], ["Mg", 0.5442, 0.5741, 0.9657], ["O", 0.472, 0.2376, 0.7963], ["O", 0.3019, 0.5764, 0.5087], ["O", 0.8304, 0.3519, 0.7953], ["Mg", 0.0947, 0.0745, 0.9359], ["O", 0.4365, 0.7767, 0.3876], ["Mg", 0.7688, 0.4741, 0.7066], ["O", 0.755, 0.1314, 0.6425], ["Mg", 0.8367, 0.7377, 0.1562], ["Mg", 0.6595, 0.8565, 0.9217], ["O", 0.0013, 0.6716, 0.9086], ["O", 0.2347, 0.818, 0.9947], ["Mg", 0.8436, 0.4673, 0.1715], ["Mg", 0.9172, 0.9136, 0.0167], ["Mg", 0.0224, 0.8355, 0.5477], ["O", 0.2595, 0.3361, 0.4646], ["O", 0.3122, 0.3952, 0.7169], ["O", 0.5502, 0.9927, 0.6854], ["Mg", 0.9485, 0.2356, 0.1285], ["Mg", 0.2972, 0.9927, 0.0046], ["O", 0.4549, 0.9443, 0.9465], ["O", 0.2641, 0.8431, 0.7671], ["Mg", 0.8116, 0.891, 0.4503], ["Mg", 0.1476, 0.9622, 0.4398], ["O", 0.1988, 0.6266, 0.7741], ["Mg", 0.9718, 0.9887, 0.7351], ["O", 0.3083, 0.3401, 0.9488], ["Mg", 0.0061, 0.5338, 0.0092], ["Mg", 0.8387, 0.1261, 0.4899], ["O", 0.1151, 0.701, 0.2913], ["In", 0.2707, 0.7017, 0.3751], ["Mg", 0.4957, 0.7359, 0.2299], ["In", 0.3213, 0.6048, 0.1058], ["O", 0.1466, 0.0108, 0.0888], ["O", 0.7216, 0.3789, 0.2512], ["O", 0.0987, 0.9813, 0.6206], ["O", 0.3741, 0.0601, 0.1578], ["Mg", 0.3953, 0.9255, 0.295], ["O", 0.633, 0.1087, 0.2095], ["O", 0.0179, 0.9303, 0.8806], ["In", 0.7259, 0.1309, 0.0294], ["Mg", 0.594, 0.3207, 0.3847], ["O", 0.3306, 0.7571, 0.1942], ["In", 0.1005, 0.1638, 0.5995], ["Mg", 0.2963, 0.2371, 0.8005], ["O", 0.455, 0.7333, 0.6561], ["O", 0.5138, 0.5966, 0.1394], ["Mg", 0.7216, 0.9711, 0.7078], ["Mg", 0.88, 0.3439, 0.417], ["O", 0.8203, 0.2774, 0.0178], ["Mg", 0.3246, 0.1846, 0.4847], ["O", 0.8266, 0.5327, 0.0152], ["O", 0.0668, 0.4726, 0.6179], ["O", 0.1631, 0.537, 0.0759], ["O", 0.376, 0.5923, 0.935], ["O", 0.545, 0.4859, 0.3882], ["O", 0.5447, 0.889, 0.2019], ["O", 0.2518, 0.083, 0.8693], ["O", 0.633, 0.9167, 0.4663], ["In", 0.037, 0.5513, 0.7669], ["In", 0.2805, 0.7107, 0.6389], ["In", 0.3684, 0.4439, 0.3822], ["O", 0.7944, 0.824, 0.294], ["Mg", 0.5174, 0.0067, 0.0903], ["O", 0.227, 0.9346, 0.2987], ["O", 0.9294, 0.7053, 0.5033], ["Mg", 0.8212, 0.7369, 0.6353], ["O", 0.8202, 0.4616, 0.53], ["O", 0.9059, 0.6086, 0.2351], ["O", 0.8709, 0.6069, 0.7255], ["O", 0.0561, 0.2171, 0.0021], ["O", 0.9911, 0.9082, 0.3995], ["In", 0.5738, 0.4362, 0.1805], ["In", 0.664, 0.5292, 0.4995], ["O", 0.7983, 0.0369, 0.3635], ["Mg", 0.6642, 0.263, 0.5954], ["In", 0.5414, 0.057, 0.5237], ["Mg", 0.9131, 0.9654, 0.2557], ["Mg", 0.2398, 0.9997, 0.7242], ["Mg", 0.1239, 0.7861, 0.8746], ["Mg", 0.27, 0.4868, 0.8547]]}, "run_times": ["r²SCAN and HSE06 on the channel's crystal in our DFT code (8 atoms): 44 s on 16 vCPUs (Intel Xeon).", "melt, quench and vibrations of the glass with PET-MAD, 6 runs (129 atoms): 2,327 to 3,607 s each on 4 vCPUs (AMD EPYC).", "r²SCAN relaxation of the glass in our DFT code, 6 runs (129 atoms): 152 to 751 s each on 16 vCPUs (Intel Xeon).", "levels of the glass in our DFT code, once with HSE06 and twice with dielectric-dependent PBE0, 6 runs (129 atoms): 602 to 876 s each on 16 vCPUs (Intel Xeon).", "melt and quench of the insulator on the channel with PET-MAD, 10 runs (261 atoms): 727 to 1,383 s each on 16 vCPUs (AMD EPYC, Intel Xeon).", "r²SCAN relaxation of the stack in our DFT code, 10 runs (261 atoms): 333 to 827 s each on 16 vCPUs (Intel Xeon)."]}